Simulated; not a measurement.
{"material": "amorphous Si₆₃B₃₇ oxide", "nominal_atomic_percent": {"B": 13.14, "O": 64.48, "Si": 22.38}, "how_its_cells_were_made": "The learned potential PET-MAD-S 1.6 cooled 6 melts of about 101 atoms (starting temperature 4400 to 4500 K) at 120 K/ps, with its pressure corrected to DFT's, to 45% of their starting temperature, and then to 300 K in a few ps. VASP, in r²SCAN+rVV10 without spin, then relaxed each glass's atoms and volume at 0 K. Springs kept the hot anions from pairing. So fast a quench leaves more disorder than a real glass has, and the composition may really crystallise or unmix.", "cell": "Number 2 of 6. One cell's values scatter about the glass's.", "atoms_in_the_cell": {"B": 12, "O": 62, "Si": 22}, "structure": {"method": "A learned potential's quench, last relaxed in r²SCAN+rVV10 by our DFT code.", "cubic_cell_side_angstrom": 10.991, "positions_angstrom": {"B": [[1.18, 7.56, 10.15], [0.55, 9.12, 2.72], [0.8, 6.29, 8.15], [2.63, 0.93, 2.21], [6.56, 9.81, 5.4], [3.52, 2.11, 8.79], [0.78, 0.44, 3.32], [5.46, 3.59, 8.96], [4.53, 2.87, 3.0], [9.32, 5.12, 1.67], [6.8, 5.25, 7.44], [8.47, 8.18, 4.97]], "O": [[5.58, 2.27, 3.62], [3.64, 3.6, 3.73], [4.57, 2.81, 8.27], [4.31, 7.45, 10.59], [9.8, 1.43, 5.81], [0.47, 2.43, 7.74], [0.62, 7.88, 3.25], [4.78, 6.75, 4.45], [8.11, 5.32, 2.26], [0.78, 0.68, 9.94], [8.04, 1.54, 3.77], [10.03, 3.3, 3.97], [6.44, 4.27, 8.31], [5.94, 9.21, 6.46], [6.28, 0.07, 2.32], [4.3, 2.79, 1.63], [3.55, 10.25, 6.38], [2.32, 0.94, 0.9], [10.91, 5.77, 4.57], [0.66, 3.01, 0.13], [5.91, 5.93, 6.66], [3.05, 1.01, 8.17], [1.61, 6.99, 8.98], [8.84, 8.1, 0.46], [9.51, 10.39, 10.52], [3.41, 5.04, 0.26], [4.62, 9.92, 0.47], [10.35, 5.91, 2.06], [3.9, 7.58, 6.76], [10.14, 4.16, 6.43], [2.89, 2.5, 9.94], [3.59, 4.89, 5.98], [7.56, 9.17, 4.7], [1.8, 7.24, 0.33], [9.46, 1.95, 10.15], [3.75, 0.32, 2.64], [10.45, 0.7, 3.42], [6.28, 7.21, 2.3], [8.12, 5.58, 7.38], [10.05, 0.27, 8.08], [1.7, 1.42, 3.12], [7.15, 6.28, 10.93], [1.21, 10.13, 3.33], [1.22, 0.42, 6.33], [4.47, 9.31, 8.73], [3.62, 6.89, 2.12], [4.73, 9.05, 3.07], [10.19, 4.24, 9.19], [5.66, 4.84, 1.58], [10.83, 9.42, 1.6], [8.41, 7.61, 8.9], [0.12, 8.41, 10.14], [1.4, 3.68, 5.14], [9.09, 7.58, 3.9], [10.57, 6.73, 7.73], [8.79, 7.89, 6.26], [6.56, 8.77, 10.23], [6.2, 0.08, 4.99], [3.28, 2.05, 5.81], [1.22, 5.02, 7.8], [5.44, 3.59, 10.32], [9.39, 4.18, 0.68]], "Si": [[10.1, 9.07, 0.22], [10.17, 3.36, 10.55], [3.29, 6.63, 0.56], [4.63, 4.03, 0.64], [6.54, 0.97, 3.66], [9.55, 1.76, 4.24], [4.44, 9.09, 7.1], [10.43, 6.79, 3.44], [8.98, 6.94, 7.54], [4.84, 7.45, 3.01], [4.87, 10.3, 2.04], [10.89, 4.23, 4.99], [10.97, 3.97, 7.79], [2.81, 0.69, 6.6], [10.88, 1.11, 6.96], [3.01, 3.55, 5.22], [1.66, 1.79, 10.72], [6.82, 5.92, 1.5], [10.17, 0.58, 9.67], [7.73, 7.68, 10.35], [4.96, 8.89, 10.23], [4.49, 6.26, 5.97]]}}, "density": {"method": "The volume that VASP's r²SCAN+rVV10 gave after the learned potential's quench.", "known_error": "It was 4% from the measured density (root mean square) in 45 oxide glasses and dense films.", "g_per_cm3": 2.18}, "thermal_conductivity": {"method": "Calculated by the harmonic theory of Allen and Feldman, in r²SCAN+rVV10 without spin, by our plane-wave PAW DFT code. That relaxed the cell's atoms again at its volume, to 0.003 eV/Å, and found its force constants by perturbation theory, at 500 eV and Γ. They were interpolated to 4×4×4 wavevectors, with the long-ranged forces of the Born charges. A mode's diffusivity sums its couplings to the others by the heat flux, and we gave that sum's delta function a Gaussian's standard deviation of 1.8 meV, which is four spacings of the lower half of the modes. The modes have Bose–Einstein statistics, and the structure is frozen at every temperature. Anharmonicity, the long free paths of sound waves, any electrons' heat and a film's interfaces are left out.", "known_error": "It usually reads low, and it failed its check on films. For about 55 bulk oxide glasses at room temperature, it gave a median 0.8 of the measured value, and 0.65 to 1.1 for eight in ten. About a quarter of those were measured as diffusivities, which we multiplied by our own heat capacities. For 19 oxide and nitride films the median was 0.8 too, but that range was 0.5 to 1.6, and it predicted the changes between one laboratory's films no better than assuming none. In–Zn and In–Ga–Zn oxides read 0.45 to 0.75, and no oxide of Hf or Zr could be checked. Other temperatures are nearly unchecked, and the cold values can be much lower still, as Si₃N₄'s was at 100 K.", "at_300_k_w_per_m_k": 0.801, "along_x_y_and_z_at_300_k_w_per_m_k": [0.77, 0.843, 0.79], "by_temperature_w_per_m_k": {"100 K": 0.387, "150 K": 0.54, "200 K": 0.652, "250 K": 0.736, "300 K": 0.801, "400 K": 0.894, "500 K": 0.956, "600 K": 0.998}}, "dielectric_response": {"method": "Perturbation theory in r²SCAN+rVV10 by our DFT code, on a shifted 2×2×2 mesh, with the ions' part from the harmonic modes at Γ. One soft mode can dominate that part in a cell.", "known_error": "These weren't themselves checked against measurements. In 356 oxide cells both constants were a median 2% above those of a method in VASP, whose static constant erred by about 25% against measured oxides. That one was 1.6 to 1.8 times too high for five of nine films with much La or Zr, and only 0.4 to 0.6 of the four highest measured constants, those of Nb₂O₅, SrTa₂O₆, LaLuO₃ and a bismuth borate.", "electronic_dielectric_constant": 2.18, "static_dielectric_constant": 3.78, "mean_born_charges_e": {"B": 2.27, "O": -1.6, "Si": 3.27}}, "run_times": ["r²SCAN+rVV10 relaxation, perturbation theory with a field and Allen–Feldman sums in our DFT code (96 atoms): 402 s on 16 vCPUs (AMD EPYC)."]}